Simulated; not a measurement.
{"formula": "LuCuO2", "space_group": "R-3m", "property": "Seebeck coefficient against doping and temperature", "of": {"carriers": "holes"}, "method": {"name": "Boltzmann equation at a constant relaxation time, on HSE06's bands with spin–orbit coupling, as our own script fitted them to its levels and r²SCAN's", "program": "The DFT code and BoltzTraP2 26.3.1", "known_error": "In our only tests with gaps over 1 eV in r²SCAN, on three oxides and TiCoSb, whose gaps reach 2.2 eV, it fell short of all 14 measured coefficients, typically by a third."}, "notes": ["BoltzTraP2 interpolated the bands from 410 k-points that symmetry leaves distinct, and misses further points near the edges by about 1 meV.", "Each mass is that of one parabolic band with as many holes and the same conductivity or Seebeck coefficient.", "The values without an axis are for grains of all orientations side by side.", "While one sign of carrier conducts, the coefficient depends on how the relaxation time changes with energy, and not on its length. The second set of values has scattering in proportion to the density of states, which in doped crystals missed measurements by more, nearly always falling short, and sometimes had the wrong sign.", "Doping only moves the Fermi level in the static crystal's bands, which is crude at 10²¹ per cm³. Phonon drag and polarons are left out, and whether the crystal can be so doped or so heated isn't calculated.", "The remaining notes are on the crystal's structure and ground state.", "r²SCAN binds monovalent Cu in oxides too weakly against divalent Cu and the metal, by about 0.1 eV for each Cu atom in our test against measurement. So it makes Cu₂O unstable against CuO and Cu, though the real one is stable.", "r²SCAN puts Cu's and Ag's filled d levels too high, so such a compound's gap is typically 0.8 to 1.5 eV too narrow, and can close."], "caution": "Some of these results are doubtful; see the notes after them.", "structure": {"cell": {"a": 3.427, "c": 17.074}, "sites": [["Lu", "3a", 0, 0, 0], ["Cu", "3b", 0, 0, 0.5], ["O", "6c", 0, 0, 0.3937]], "relaxed_in": "r²SCAN", "starting_structure": "a calculated one, made by putting other elements into a structure from the Materials Project or the Crystallography Open Database and relaxing it with the learned potential PET-OMat"}, "values": {"net_doping_per_cm3": [1e+18, 1e+19, 1e+20, 1e+21], "seebeck_coefficient_microvolt_per_K": {"300 K": [771, 572, 374, 179], "600 K": [840, 641, 443, 246], "900 K": [874, 676, 477, 278]}, "seebeck_coefficient_with_scattering_by_density_of_states_microvolt_per_K": {"300 K": [757, 559, 361, 168], "600 K": [857, 659, 461, 270], "900 K": [919, 720, 522, 327]}, "seebeck_coefficient_by_axis_microvolt_per_K": {"a": {"300 K": [770, 571, 373, 178], "600 K": [840, 642, 444, 247], "900 K": [875, 677, 478, 280]}, "c": {"300 K": [796, 597, 399, 200], "600 K": [833, 634, 436, 233], "900 K": [848, 650, 452, 250]}}, "conductivity_over_relaxation_time_1e18_per_ohm_m_s": {"300 K": [0.011, 0.11, 1.1, 11], "600 K": [0.012, 0.12, 1.2, 12], "900 K": [0.012, 0.12, 1.2, 13]}, "conductivity_over_relaxation_time_by_axis_1e18_per_ohm_m_s": {"a": {"300 K": [0.016, 0.16, 1.6, 16], "600 K": [0.017, 0.17, 1.7, 17], "900 K": [0.018, 0.18, 1.8, 18]}, "c": {"300 K": [0.0015, 0.015, 0.16, 1.7], "600 K": [0.0018, 0.018, 0.18, 1.8], "900 K": [0.0017, 0.017, 0.17, 1.7]}}, "fermi_level_below_the_valence_band_top_eV": {"300 K": [-0.18, -0.12, -0.05, 0.02], "600 K": [-0.39, -0.27, -0.15, -0.02], "900 K": [-0.62, -0.44, -0.26, -0.07]}, "conductivity_mass_in_electron_masses": {"300 K": [2.5, 2.5, 2.5, 2.5], "600 K": [2.4, 2.4, 2.4, 2.4], "900 K": [2.3, 2.3, 2.3, 2.2]}, "seebeck_mass_in_electron_masses": {"300 K": [8.6, 8.6, 8.5, 8.0], "600 K": [7.3, 7.3, 7.3, 7.1], "900 K": [6.3, 6.3, 6.3, 6.2]}, "highest_power_factor_over_relaxation_time_1e10_W_per_m_K2_s": {"300 K": 36, "600 K": 72, "900 K": 98}, "doping_at_that_power_factor_per_cm3": {"300 K": 1e+21, "600 K": 1e+21, "900 K": 1e+21}, "seebeck_coefficient_at_that_power_factor_microvolt_per_K": {"300 K": 179, "600 K": 246, "900 K": 278}, "gap_of_these_bands_eV": 3.9}, "ground_state": {"method": "r²SCAN", "program": "dft", "energy_above_hull_meV_per_atom": 31, "magnetic_order": "none"}, "notes_on_the_results": {"notes": ["The bands are r²SCAN's, corrected by a fit to HSE06's own levels at 64 k-points. Near the edges the fit misses a point that is left out of it by about 6 meV, on average.", "The bands have a gap of 3.90 eV, against a gap of 2.72 eV in r²SCAN with spin–orbit coupling.", "Within 0.3 eV of their top, the valence bands have maxima at a point near k = (0.34, 0.32, 0.5) (2 valleys). Here k is in the reciprocal axes of the conventional cell. Valleys with a barrier of under 15 meV between them count as one.", "The highest power factor is sought among the dopings of 10¹⁷ to 10²¹ per cm³ that give the coefficient the carriers' own sign, and leave the Fermi level within 0.5 eV of the gap. At 300, 600 and 900 K it is still rising at one of those limits."]}, "run_times": {"this_property": ["r²SCAN+SOC single point with band energies, 7 runs (4 atoms, 196 k-points): from 9 s (bands at 12 k-points) to 22 s (bands at 120 k-points) on 4 vCPUs (AMD EPYC), summing to 1.9 min.", "Gaussian-process model of a hybrid's correction to the bands, 3 runs: 1 to 2 s each on 4 vCPUs (AMD EPYC), summing to 5 s.", "HSE06+SOC single point with band energies, 2 runs (4 atoms, 108 k-points, light settings): 27 s (bands at 20 k-points) and 37 s (bands at 28 k-points) on 16 vCPUs (AMD EPYC).", "BoltzTraP2, band interpolation and Boltzmann transport (4 atoms, 4 bands, 410 irreducible k-points): 12 s on 4 vCPUs (AMD EPYC).", "BoltzTraP2, band interpolation and search for valleys (4 atoms, 4 bands, 410 irreducible k-points): 7 s on 4 vCPUs (AMD EPYC).", "Together these used 26 vCPU-minutes."]}}